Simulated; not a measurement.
{"formula": "Cs4ZnP2", "space_group": "R-3m", "property": "effective masses", "method": {"name": "r²SCAN+rVV10 without spin–orbit coupling or phonons, as the bare bands' conductivity masses, averaged over each edge's carriers at 300 K", "program": "The DFT code and BoltzTraP2 26.3.1", "known_error": "In our tests against HSE06 with spin–orbit coupling, r²SCAN's mean masses were 8% off for the electrons of 12 semiconductors and 13% off for the holes of nine, which were mostly too light."}, "notes": ["A carrier's mass is the harmonic mean over directions.", "The distance to the next band is the least at one k-point, among the states within 0.1 eV of the edge.", "Coordinates of k are in the reciprocal axes of the conventional cell.", "The remaining notes are on the crystal's structure and ground state.", "The gap in r²SCAN+rVV10 is typically 20 to 30% too narrow, by our tests."], "values": {"electron_mass_mₑ": 0.34, "electron_masses_by_direction_mₑ": {"in the ab plane": 0.36, "along c": 0.3}, "electron_density_of_states_mass_mₑ": 0.33, "effective_density_of_conduction_states_at_300_K_per_cm3": 4.7e+18, "conduction_bottom_at": "Γ", "distance_to_the_next_conduction_band_eV": 0.91, "hole_mass_mₑ": 1.5, "hole_masses_by_direction_mₑ": {"in the ab plane": 1.6, "along c": 1.4}, "hole_density_of_states_mass_mₑ": 2.8, "effective_density_of_valence_states_at_300_K_per_cm3": 1.2e+20, "valence_top_at": "zone-boundary point k = (0.5, 0, 0.5)", "distance_to_the_next_valence_band_eV": 0.21}, "structure": {"cell": {"a": 6.1, "c": 27.211}, "sites": [["Cs", "6c", 0, 0, 0.209], ["Cs", "6c", 0, 0, 0.375], ["Zn", "3a", 0, 0, 0], ["P", "6c", 0, 0, 0.0805]], "relaxed_in": "r²SCAN+rVV10", "starting_structure": "a calculated one, made by putting other elements into a structure from the Materials Project or the Crystallography Open Database and relaxing it with the learned potential PET-OMat"}, "ground_state": {"method": "r²SCAN+rVV10", "program": "dft", "energy_above_hull_meV_per_atom": 0, "magnetic_order": "none"}, "run_times": {"this_property": ["r²SCAN+rVV10 single point with band energies, 2 runs (7 atoms, 32 k-points): 5 s (bands at 28 k-points) and 10 s (bands at 34 k-points) on 4 vCPUs.", "r²SCAN+rVV10 single point with band energies, 4 runs (7 atoms, 32 k-points): from 6 s (bands at 172 k-points) to 13 s (bands at 320 k-points) on 16 vCPUs, summing to 39 s.", "BoltzTraP2, band interpolation and Boltzmann transport (7 atoms, 3 bands, 328 irreducible k-points): 7 s on 4 vCPUs (AMD EPYC).", "Together these used 12 vCPU-minutes."]}}